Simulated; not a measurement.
{"property": "XPS core-level shifts at a defect", "host": "germanium", "formula": "Ge", "space_group": "Fd-3m", "defect": "Ga on a site of Ge", "symbol": "Ga_Ge(-1)", "charge": -1, "series": ["Core-level shifts of the host's atoms around a guest on a site of Ge in germanium"], "method": "Every value is calculated by DFT, and not measured, in the plane-wave PAW program VASP 6.6.1. The cell has 216 sites, on the measured lattice (at 298 K, doi:10.1107/S0021889875010965), with one mean-value k-point, a cutoff of 410 eV, a finer grid for the density than usual and the PAW files Ga_d_GW and Ge_GW. The Ge that gets a hole has Ge_d_GW instead, whose d shell is in the valence, both with the hole and without, but not in the relaxation or the table of atoms. The start is the lowest state of this charge in an earlier search of many sites, shapes and spins, in r²SCAN and HSE06. Its relaxation is in the meta-GGA r²SCAN, as a closed shell. That state's bonds, charges and core levels are used to choose at most three atoms, within 5.5 Å of the defect. On that structure, r²SCAN, the screened hybrid HSE06 and the GGA PBEsol give each one's binding energy as the difference of two total energies (ΔSCF), without and with a whole core hole. Its electron leaves the cell, the valence electrons relax, and the atoms and the other core electrons are held. The hole has no spin, and there is no spin–orbit coupling. Such an energy holds a constant of the PAW file, so only its shift is given, from a reference in the same supercell. Our own code aligns each cell with the perfect one by its far atoms' core levels, and takes out the potential of a charged defect's images, as Kumagai and Oba's point charges (Phys. Rev. B 89, 195205) in the crystal's calculated static permittivity. Bader charges are from critic2, with the smooth valence density summed in the whole density's basins, so they can differ from all-electron ones. The warm-ups start from neutral atoms' density, which in a charged cell draws a harmless warning from VASP's mixer (BRMIX).", "definitions": "A positive shift is to a higher binding energy. It's that between two peaks of one sample, with one Fermi level, in the limit of few defects. A defect that moves the Fermi level also moves all the peaks together, which isn't counted. A charged defect's own potential is counted, with no screening by free carriers or by a nearby defect of the other sign. The initial-state part is from the Kohn–Sham core level in the ground state, and the screening part is the rest, which is negative where the electrons screen the hole better than at the reference. The final state is the one that an SCF with a closed shell reached, and there are no satellites, widths or intensities. Few atoms lie beside a dilute defect, so a shift doesn't show that its peak could be seen. A small v is a vacancy.", "lab_check": "This method missed its lab check, whose mark was a mean miss of 25%. On 36 shifts of a host's atom with one or two known bonds changed, r²SCAN's mean miss was 0.63 eV, or 56% of the measured shifts' mean size (59% in HSE06 and 52% in PBEsol). Of the 34 that were measured at 0.3 eV or more, it gave 33 the right sign and 1 almost no shift, but it gave the smaller shift of Si–H in silicon the wrong sign. All are lines of O, C, Si, Ge or As, so no metal's line was checked, and none was measured at a lone defect in a bulk crystal. They are of the same bond at a surface, at an interface or in a film, where its strain, screening and charge differ. Our shift was too large in 13 of the 14 where our defect was charged (mostly O–H), and too small in 15 of the 22 where it was neutral. On 6 shifts between two forms of a guest, mostly in heavily doped or implanted samples, r²SCAN's mean miss was 2.55 eV (89%), with every sign right. Most of that miss is from two shifts in SiO₂ between forms of opposite charge, which it made about 2.5 times too large.", "known_error": "In our tests in r²SCAN, a cell about twice as large moved 35 shifts at 16 charged defects by a mean 0.02 eV (1.5% of their mean size) and at most 0.08, and 12 shifts at 6 neutral ones by a mean 0.04 eV (6%) and at most 0.15, at a deep defect in silicon. A cutoff of 600 eV with harder PAW files for the light elements moved 20 shifts by a mean 0.01 eV (0.7%). Like atoms' core levels in the perfect cells differ by up to 0.04 eV, and mostly by under 0.01, so a shift of under 0.1 eV means little. Searching 61 defects again, with three times the random moves, found a lower state at 7 of their 183 stable charges (4%).", "notes": ["Ga's own line isn't given, as this defect is the reference for Ga's other forms in this crystal.", "With one k-point, atoms that should be alike beside a deep defect in silicon can differ in their places and shifts, and the most shifted of them is the one given. This host's narrow gap probably gives it the same error."], "lines": [{"line": "Ge 2p", "atom": "Ge2", "which": "the Ge whose bonds the defect changes most, or one of several such, which is on or near a site of its own, 2.4 Å from the nearest part of the defect", "neighbours_in_r²SCAN": "1 Ga at 2.42 Å and 3 Ge at 2.44 to 2.45 Å", "Bader_charge_in_r²SCAN_e": -0.09, "against": "the line of Ge in the perfect crystal", "shift_eV": {"r²SCAN": -0.52, "HSE06": -0.53, "PBEsol": -0.47}, "agreement_between_methods": "The three methods agree on the sign. They span 0.06 eV, or 12% of their mean size.", "parts_in_r²SCAN_eV": {"initial_state": -0.51, "screening": -0.01}, "alignment_and_images_included_in_r²SCAN_eV": -0.15, "reference_sites_in_r²SCAN": [{"neighbours": "4 Ge at 2.45 Å", "Bader_charge_e": 0.0}]}], "structure_in_r²SCAN": {"shape": "One Ga lies on a 4-fold site of Ge, with 4 Ge at 2.42 to 2.43 Å.", "largest_force_eV_per_Å": 0.02, "triplet_above_the_closed_shell_at_this_structure_and_k_point_eV": 0.67, "nearest_and_most_shifted_atoms": {"columns": "atom, x, y and z (Å from the defect's middle), Bader charge (e), and initial-state shift (eV; Ge 2p) from its own site in the perfect crystal, or for one of the defect's own atoms from its reference. The initial-state shifts of Ge are rough here, with the d shell frozen, which has moved them by up to 0.6 eV, or more than their size", "rows": ["Ga1 0.000 0.000 0.000 +0.34 –", "Ge2 1.394 1.394 1.406 -0.09 -0.57", "Ge3 -1.406 1.393 -1.395 -0.09 -0.57", "Ge4 1.394 -1.407 -1.394 -0.09 -0.57", "Ge5 -1.401 -1.402 1.401 -0.08 -0.55", "Ge6 2.822 2.821 0.025 +0.00 -0.25", "Ge7 -0.025 2.821 -2.822 +0.00 -0.25", "Ge8 2.821 -0.026 -2.822 +0.00 -0.25", "Ge9 -2.828 2.824 -0.019 +0.00 -0.25", "Ge10 0.019 2.824 2.829 +0.00 -0.25", "Ge11 -2.826 -0.023 2.826 +0.00 -0.25", "Ge12 2.825 0.018 2.829 +0.00 -0.25", "Ge13 -2.828 0.018 -2.825 +0.00 -0.25", "Ge14 -2.826 -2.827 0.022 +0.00 -0.25", "Ge15 -0.022 -2.827 2.826 +0.00 -0.25", "Ge16 2.825 -2.829 -0.019 +0.00 -0.25"]}, "primitive_cell_Å": ["0.0000 2.8289 -2.8289", "-2.8285 -2.8288 0.0000", "0.0000 2.8289 2.8289"], "supercell_matrix": [[3, 6, 3], [3, 0, 3], [3, 0, -3]], "nearest_image_Å": 17}, "run_times": ["r²SCAN relaxation in VASP, with core levels and a triplet's single point (216 atoms): 1,368 s on 16 vCPUs (AMD EPYC).", "r²SCAN relaxation of the perfect cell in VASP, with core levels (216 atoms): 403 s on 16 vCPUs (AMD EPYC).", "r²SCAN single point in VASP, and its Bader charges in critic2, 2 runs (216 atoms): 897 to 1,285 s each on 16 vCPUs (AMD EPYC).", "r²SCAN single points without a core hole and with each, in VASP, from a semilocal warm-up, 2 runs (216 atoms): 879 to 1,184 s each on 16 vCPUs (AMD EPYC).", "HSE06 single point without a core hole, in VASP, from a semilocal warm-up, 3 runs (216 atoms): 1,335 to 2,563 s each on 16 vCPUs (AMD EPYC, Intel Xeon).", "HSE06 single point with a core hole, in VASP, from a semilocal warm-up, 2 runs (216 atoms): 1,995 to 2,515 s each on 16 vCPUs (AMD EPYC).", "PBEsol single points without a core hole and with each, in VASP, from a semilocal warm-up, 2 runs (216 atoms): 379 to 527 s each on 16 vCPUs (AMD EPYC).", "PBEsol single point without a core hole, in VASP, from a semilocal warm-up (216 atoms): 180 s on 16 vCPUs (AMD EPYC)."]}